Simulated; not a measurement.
{"material": "amorphous Si₀.₆Y₀.₄O₁.₈ on monolayer MoSe₂", "family": "amorphous insulators on monolayer channels", "design": {"channel": "MoSe2", "host": "Si", "guest": "Y", "share": 0.4, "nitrogen": 0}, "what": "band alignment of amorphous Si₀.₆Y₀.₄O₁.₈ and monolayer MoSe₂, as the mean of 16 stacks", "method": "A stack is periodic, with one perfect trigonal prismatic sheet of 12 formula units between the two faces of a film of the insulator. The film was melted and quenched alone by the learned potential PET-MAD, with every mass set to 25 u, and four hydrogens on each face, which extra anions balance (two H₂O in an oxide). Restraints kept it within 21 Å, the anions apart, and each hydrogen on an anion near its face. That potential, with D3's dispersion, laid the sheet on the film and set the stack's height. Then r²SCAN+rVV10 relaxed its atoms for up to about eight steps at Γ, and r²SCAN at one other k-point lined up the sheet and the film's middle by the potentials at their atoms. The insulator's edges are medians over 6 cells of the glass alone, which PET-MAD quenched and r²SCAN relaxed. They are from PBE0 with 1/ε∞ of exact exchange, in one snapshot of PET-MAD's zero-point and 300 K vibrations. The sheet is cut from the 2H crystal, as r²SCAN+rVV10 relaxes that. Its edges are the free sheet's in HSE06, each moved as spin–orbit coupling moves r²SCAN's. The code is our DFT code, but for the crystal, the spin–orbit shifts and the glass's ε∞, which are VASP's. The optical permittivity is from r²SCAN in VASP.", "check_against_measurements": {"summary": "This method failed its check, against 20 barriers for holes by photoemission on MoS₂ and WS₂ of one or more layers. A change of insulator was 1.31 eV off (root mean square), where 0.5 was allowed and predicting no change gives 1.28. The values were 1.0 eV off, and the worst, one each of TiO₂ and ZnO, 2.5 eV. Three changes of channel on silica were 0.95 eV off, against 0.57. Six conduction edges by internal photoemission were from 0.4 eV too low to 1.4 eV too high. These figures are from before hydrogen was tethered to the anions in the melt. The channel's gap, which the barrier for electrons subtracts, is unchecked, as are the density, the permittivity and the bonds.", "properties": {}}, "caveats": ["The barriers rest on the dipoles of the film's faces, which the potential and the assumed amount of hydrogen set, and the standard errors leave that out. The potential feels no long-range field, and nothing keeps a film unpolarised. So a stack's barriers are for the film's middle, between faces whose own can differ by 2 eV. An insulator that is grown on a sheet may meet it quite differently, and its screening of the sheet's gap isn't included.", "A stack has a gap if r²SCAN gives it over 0.3 eV at its one k-point. The others are averaged in, and the mean is unsound if they are the majority.", "By our own rule, a cell is partly crystallised if its cations' strongest Bragg peak is over half a perfect crystal's. Glassy ones have 0.15 to 0.4 of it, and some lie between.", "The hybrid's gaps of these glasses can miss those of real films by about 2 eV either way. Silica's is 9.9 eV against a measured 8.9 (Afanas'ev and Stesmans, 2000).", "The quick quench leaves defects in some films, such as molecules of water, or silicon with under four anions."], "percent_of_stacks_with_a_gap": 100.0, "channel_gap_ev": 1.799, "values": {"electron_barrier_ev": 2.46, "hole_barrier_ev": 3.351, "insulator_gap_ev": 7.609, "density_g_cm3": 3.371, "optical_permittivity": 2.728}, "standard_errors_of_sampling": {"electron_barrier_ev": 0.124, "hole_barrier_ev": 0.155, "insulator_gap_ev": 0.142, "density_g_cm3": 0.033, "optical_permittivity": 0.022}, "standard_deviation_between_stacks_ev": 0.455, "with_the_glass_edges_from": {"r2scan": {"electron_barrier_ev": 1.595, "hole_barrier_ev": 1.597}, "hse06": {"electron_barrier_ev": 1.873, "hole_barrier_ev": 2.4}, "dielectric_dependent_pbe0_at_rest": {"electron_barrier_ev": 2.589, "hole_barrier_ev": 3.545}}, "partly_crystallised_but_counted_with_the_rest": {"stacks": "0 of 16", "cells_of_the_glass": "0 of 6"}, "estimate_for_four_sheets": {"how": "No such stack was calculated. Four free sheets' edges are placed by the potentials at their outermost sheet's atoms, in the monolayer's line-up. They are from a 6×6 k-mesh, which can widen the gap by about 0.1 eV.", "electron_barrier_ev": 2.499, "hole_barrier_ev": 3.572, "channel_gap_ev": 1.539}, "definitions": "The barrier for holes is the channel's valence edge less the insulator's, and that for electrons is the insulator's conduction edge less the channel's. By our own rule, the glass's valence edge passes over one filled level for every 20 anions, which in oxides usually puts it 0.2 to 0.7 eV under the highest, and with nitrogen can put it further. Its conduction edge passes over up to as many empty levels that are spread over fewer than ten atoms.", "run_times": ["r²SCAN and HSE06 on the channel in our DFT code, 2 runs (3 to 12 atoms): 10 to 58 s each on 16 vCPUs (AMD EPYC).", "melt, quench and vibrations of the glass with PET-MAD, 6 runs (112 atoms): 1,840 to 2,457 s each on 4 vCPUs (AMD EPYC).", "r²SCAN relaxation of the glass in our DFT code, 6 runs (112 atoms): 93 to 392 s each on 16 vCPUs (AMD EPYC, Intel Xeon).", "levels of the glass in our DFT code, once with HSE06 and twice with dielectric-dependent PBE0, 6 runs (112 atoms): 180 to 493 s each on 16 vCPUs (AMD EPYC, Intel Xeon).", "melt and quench of the film with PET-MAD, 16 runs (138 atoms): 1,823 to 3,095 s each on 4 vCPUs (AMD EPYC).", "relaxation of the sheet on the film with PET-MAD and D3, 16 runs (174 atoms): 323 to 817 s each on 4 vCPUs (AMD EPYC, Intel Xeon).", "r²SCAN+rVV10 relaxation of the stack in our DFT code, 16 runs (174 atoms): 88 to 236 s each on 16 vCPUs (AMD EPYC, Intel Xeon)."]}